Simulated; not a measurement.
{"formula": "Ba2In7Ga", "space_group": "P-4m2", "property": "orbital make-up of the electronic states", "method": {"name": "r²SCAN, with Löwdin's projections of the states", "program": "our DFT code", "known_error": "In our tests on 61 crystals, our DFT code and VASP agreed within 0.05 eV on a centre and 1 point on a share nine times in ten, but another choice of orbitals often changes a share by 10 to 60% of itself, and typically moves a centre by 0.1 eV, or by 0.3 for an early metal's d and 0.7 for a metal's p."}, "notes": ["Our DFT code projects the states on free atoms' orbitals, made orthogonal by Löwdin's method, and our own script averages over energy, so counts and shares are approximate.", "A shell's centre is the mean energy of the middle 80% of its filled states, over all its element's atoms, and its marks are the means around their 10% and 90% points. Its count includes its share of the bonds, so a formally empty shell has one too.", "Energies are from the Fermi level, and states are counted down to −17 eV. A shell may have gaps between its marks, so its centre is a mean and needn't be a level. Weight in a distant band can pull a mark far out, and the centre too.", "Densities of states are of both spins, and are converged to about 5%, except beside narrow peaks and in dips. Those at the Fermi level are averaged over about 0.1 eV, so beside a steep edge they take in its tail.", "The rest of the states lies in shells that aren't named, such as most elements' outer s, or in no orbital, as between the atoms. Most metals' empty p shells aren't projected on, so their neighbours' counts and shares take in part of that weight.", "The empty d shell of Ba is projected on for the shares, and not for the counts.", "The d shell of Ba is wide enough to take in part of the neighbours' states, so its weight at the Fermi level can be too high.", "These states are calculated without spin–orbit coupling, which would split Ba 5p and In 5p."], "values": {"filled_shells": {"Ba 5p": {"electrons_per_atom": 6.0, "centre_eV": -14.31, "lower_mark_eV": -14.4, "upper_mark_eV": -14.1}, "In 5s": {"electrons_per_atom": 1.1, "centre_eV": -5.8, "lower_mark_eV": -8.6, "upper_mark_eV": -2.3}, "In 5p": {"electrons_per_atom": 2.3, "centre_eV": -2.92, "lower_mark_eV": -7.6, "upper_mark_eV": -0.7}, "Ga 4s": {"electrons_per_atom": 1.3, "centre_eV": -5.76, "lower_mark_eV": -8.7, "upper_mark_eV": -1.7}, "Ga 4p": {"electrons_per_atom": 2.1, "centre_eV": -2.83, "lower_mark_eV": -7.6, "upper_mark_eV": -0.6}}, "states_at_the_fermi_level_per_eV_per_atom": 0.28, "mean_states_per_eV_per_atom_in_ranges_from_the_fermi_level": {"−1.5 to 0 eV": 0.42, "−0.3 to 0 eV": 0.27, "0 to 0.3 eV": 0.25, "0 to 1.5 eV": 0.44}, "shares_at_the_fermi_level_percent": {"In 5p": 58, "Ba 5d": 15, "In 5s": 10, "Ga 4p": 10, "Ga 4s": 3, "the rest": 3}, "states_at_the_fermi_level_per_eV_per_atom_of_its_element": {"Ba 5d": 0.21, "In 5s": 0.042, "In 5p": 0.23, "Ga 4s": 0.085, "Ga 4p": 0.27}}, "structure": {"cell": {"a": 4.977, "c": 11.895}, "sites": [["Ba", "2g", 0, 0.5, 0.2581], ["In", "1a", 0, 0, 0], ["In", "1b", 0.5, 0.5, 0], ["In", "1c", 0.5, 0.5, 0.5], ["In", "2g", 0, 0.5, 0.6243], ["In", "2g", 0, 0.5, 0.8629], ["Ga", "1d", 0, 0, 0.5]], "relaxed_in": "r²SCAN", "starting_structure": "a calculated one from the Alexandria database"}, "ground_state": {"method": "r²SCAN", "program": "our DFT code", "energy_above_hull_meV_per_atom": 16, "magnetic_order": "none"}, "notes_on_the_results": {"notes": ["Within 1.5 eV of the Fermi level the density of states, per eV and atom and averaged over about 0.1 eV, is highest (0.73) at +1.20 eV. Within 1.5 eV of the Fermi level it is lowest (0.21) at +0.25 eV."]}, "run_times": {"this_property": ["Our DFT code, r²SCAN single point with density of states, 2 runs (10 atoms, 147 k-points, 1,014-point k-mesh for the density of states): 35 to 36 s each on 16 vCPUs (AMD EPYC).", "Of these, the runs added for the analysis of the shells (methods run: r²SCAN) used 9.3 vCPU-minutes.", "Of these, the runs added for the analysis of the Fermi level (methods run: r²SCAN) used 9.6 vCPU-minutes.", "A calculation may also rest on runs that weren't added for it."]}}